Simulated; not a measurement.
{"formula": "MgTiSiO5", "space_group": "Cc", "property": "band gap under pressure", "method": {"name": "r²SCAN, from cells of slightly less and more volume with the shape and atoms relaxed, at 0 K", "program": "dft", "known_error": "In our tests of r²SCAN on nine mostly stiff crystals without moments, the gap's dE/d ln V was on average 1.0 eV from the measured one and its dE/dP 7 meV per GPa, though a soft crystal's error per GPa can be many times that."}, "notes": ["The remaining notes are on the crystal's structure and ground state.", "In a wide-gap oxide of Ti, V, Nb, Ta, Mo or W, the gap in r²SCAN is typically 0 to 15% below the measured edge of absorption, by our tests."], "caution": "Some of these results are doubtful; see the notes after them.", "values": {"gap_slope_with_pressure_meV_per_GPa": null, "gap_slope_with_log_volume_eV": null, "least_direct_gap_slope_with_log_volume_eV": null, "hydrostatic_bulk_modulus_GPa": 110}, "structure": {"cell": {"a": 6.817, "b": 8.139, "c": 7.076, "beta": 115.12}, "sites": [["Mg", "4a", 0, 0.1771, 0], ["Ti", "4a", 0.0668, 0.5108, 0.3018], ["Si", "4a", 0.0835, 0.1583, 0.5641], ["O", "4a", 0.0221, 0.2549, 0.7336], ["O", "4a", 0.0647, 0.4149, 0.0656], ["O", "4a", 0.1728, 0.2883, 0.4447], ["O", "4a", 0.2486, 0.0078, 0.681], ["O", "4a", 0.3795, 0.447, 0.901]], "relaxed_in": "r²SCAN", "starting_structure": "a calculated one from the Alexandria database"}, "ground_state": {"method": "r²SCAN", "program": "dft", "energy_above_hull_meV_per_atom": 62, "band_gap_eV": 3.45, "magnetic_order": "none"}, "notes_on_the_results": {"notes": ["With 2% less and more volume (steps of 0.02 in ln V), and the shape and atoms relaxed, the pressure changes by +2.40 and −1.99 GPa, which is a bulk modulus of 110 GPa. Each 1% of volume changes a by 0.51%, b by 0.08% and c by 0.52%, and the angles too.", "The r²SCAN gap changes by −13 meV when squeezed and by +40 meV when stretched. Those make no single slope. The squeezed side alone gives a dE/d ln V of 0.66 eV and the stretched side 1.98, and neither counts as a result.", "The least direct gap changes by −2 meV when squeezed and by +43 meV when stretched. Those make no single slope. The squeezed side alone gives a dE/d ln V of 0.08 eV and the stretched side 2.16, and neither counts as a result.", "Its elastic constants didn't settle whether the structure is mechanically stable, and these results are for it with its symmetry kept.", "The remaining notes are on the crystal's structure and ground state.", "The crystal's relaxation moved far from the starting structure."]}, "run_times": {"this_property": ["r²SCAN relaxation in a fixed cell, 9 runs (16 atoms, 245 k-points): from 33 s (4 steps) to 73 s (5 steps) on 16 vCPUs, summing to 7.2 min.", "r²SCAN single point with band energies, 2 runs (16 atoms, 63 k-points, bands at 58 k-points): 54 to 56 s each on 4 vCPUs (Intel Xeon).", "r²SCAN single point with band energies (16 atoms, 63 k-points, bands at 58 k-points): 9 s on 16 vCPUs (Intel Xeon).", "Together these used 2.1 vCPU-hours."]}}